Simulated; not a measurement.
{"series": "Guests making the same hops into vacancies of amorphous W₄N, in which only the guest changes", "guest": "W", "host": "amorphous W₄N", "what": "One W atom on a site of W, hopping into a vacancy of that site's element beside it. A real glass needn't diffuse by vacancies, which can close up, above all when it's warm.", "method": "Plane-wave PAW DFT in our DFT code, in neutral cells at the host's own lattice, with a Gaussian smearing of 0.1 eV and no vibrational terms. r²SCAN relaxed the atoms to about 0.025 eV/Å, and ran climbing-image elastic bands to 0.06, at the one k-point (¼, ¼, ¼) and without the program's default test that a top has only one unstable direction. Its energies are single points with a search for lower electronic states, on a shifted 2×2×2 mesh, with a smooth cutoff centred on 510 eV, and are extrapolated to no smearing. PBEsol and RPBE have the same structures, scaled to the host's volume in that functional, with no relaxation or search of their own, so a very low barrier can come out negative. They start from r²SCAN's state, or for a foreign guest from V to Ni afresh, with a moment on it.", "search": "The learned potential PET-MAD-S 1.6 tried 24 random vacancies, each with up to three of its nearest like atoms. 24 stayed open at both ends of a hop with a barrier, and each took its easiest such hop. r²SCAN ran 12 of them for the host's own atom, and these are among those that it confirmed. So they aren't a fair sample of all its sites, and probably favour that atom over a guest. A guest starts from that atom's band. The potential also relaxed three bowed paths for it, and r²SCAN ran the lowest that went another way, if that was about as low. Other neighbours' hops, and the vacancy's way back round the guest, weren't tried.", "definitions": "The substitution energy is that of exchanging a host atom for the guest, with both elements as reservoirs. It and the binding count from any lower state to which the host relaxed once its atom was put back (host_settled_by_eV). A vacancy's formation energy is against its own element too. The binding is positive where the guest makes the vacancy cheaper to form. The barrier is the path's top over its start. The activation over the host's own atom is the guest's barrier, less that atom's on the same hop and less the binding. An element's reference is its crystal, relaxed in each functional: body-centred cubic W. A rate is (kT/h) exp(−barrier/kT), with that prefactor assumed, for a guest that is already at the start. It ignores the hop back, and so is no rate of diffusion. Neighbours lie within 0.45 Å of the sum of the two covalent radii. Charges and volumes are Bader's, and are null where the program warned of unstable basins at or beside the guest, and for Be, whose charges proved erratic. Moments are Hirshfeld's, and in a host that is otherwise no magnet a small one on the cell alone may be an artefact. atoms_near lists those within 3.6 Å of the guest, by their x, y and z from it in Å. band is at the one k-point, and gives each image's distance of the guest from its start in Å, and its energy in eV. Of the other bands, an unfinished one was usually stopped as too high, so its top is no saddle, and one to no well ends under 0.05 eV below its top. band's_warnings are the program's own codes. estimated_change_at_a_relaxed_volume_eV comes from the pressures and the bulk modulus, and isn't included in any value.", "lab_check": "This sort of host hasn't been checked. In metallic glasses, changes between guests in the main method's mean activation over the host's own atom missed those in measured activation energies of diffusion by 105% of their size.", "known_errors": "Sites differ, and one guest's barriers in one host scatter by a median 60% of their mean. A missed path leaves a barrier too high. Twice as many bowed paths from another seed moved 48 barriers by a mean of 0.000 eV (0.0% of their mean size). Going from the one k-point to the mesh moved 1309 barriers of voids and vacancies by a mean of 0.05 eV (5% of their mean size), and a 3×3×3 mesh then moved 16 voids' barriers by a mean of 0.02 eV (1% of their mean size). VASP's r²SCAN, on the same structures, differed from 23 barriers by a mean of 0.005 eV (0.5% of their mean size). The test of a top's order left 13 voids' barriers unchanged, 12 of them in metallic glasses. Three more, in trial cells of nitrides, gave no comparison, as the repeat found a lower start. No larger cell was tried.", "the_host": {"cells": "3 periodic cells with no surface, chosen from four or five for a low energy and no strong Bragg peak, though so small a cell can be partly ordered or demixed. Learned potentials quenched them from the melt (NEP89, under 1 GPa, at about 200 and 600 K/ps; PET-MAD-S 1.6 at about 1000 K/ps), with springs to keep hot anions from pairing. The learned PET-MAD-S 1.6 annealed each briefly and kept whichever of 550 or more local disturbances, swaps of unlike atoms among them, lowered it, and r²SCAN relaxed it to about zero stress. Such a glass can still settle further, and a deposited film can be more porous, less pure or crystalline.", "atoms_in_a_cell": {"N": 20, "W": 80}, "in_r²SCAN_without_spin": {"density_g_cm3": 17.42, "one_cell's_rough_bulk_modulus_GPa": 300, "states_at_the_Fermi_level_per_eV_and_atom": 0.53, "mean_Bader_charges_e": {"N": -1.56, "W": 0.39}}}, "over_the_hops": {"on_W_sites": {"barrier_eV": {"count": 4, "mean": {"r²SCAN": 0.8, "PBEsol": 0.67, "RPBE": 0.74}, "r²SCAN's_range": [0.39, 1.49], "r²SCAN's_standard_error": 0.24, "methods'_agreement_beyond_0.05_eV": {"on_each_member's_sign": {"agree": 4, "disagree": 0}, "on_each_pair's_order": {"agree": 5, "disagree": 0, "too_close_to_tell": 1}}}}}, "hops": [{"hop": 1, "cell": 1, "between_sites_of": "W", "barrier_eV": {"r²SCAN": 1.49, "PBEsol": 1.36, "RPBE": 1.4}, "end_over_start_eV": {"r²SCAN": -0.35, "PBEsol": -0.41, "RPBE": -0.38}, "vacancy's_formation_energy_with_no_guest_eV": {"r²SCAN": 2.78, "PBEsol": 2.84, "RPBE": 2.61}, "log10_of_the_hop's_rate_per_s": {"100 °C": {"r²SCAN": -7.3, "PBEsol": -5.5, "RPBE": -6.0, "spread": 1.8}, "400 °C": {"r²SCAN": 2.0, "PBEsol": 2.9, "RPBE": 2.7, "spread": 0.9}}, "in_r²SCAN": {"at_the_start": {"neighbours": {"W": {"count": 11, "shortest_Å": 2.6, "mean_Å": 2.81}}, "charge_e": 0.02, "volume_Å³": 16.6, "moment_μB": 0.0, "atoms_near": "W -1.49 -1.51 1.50; W 1.43 1.55 -1.64; W 2.60 0.17 0.61; W -1.04 2.36 -0.87; W -0.71 -0.14 -2.63; W -2.71 -0.27 -0.63; W 0.44 0.21 2.76; W 1.90 -1.53 -1.55; W -0.71 -2.56 -1.20; W 0.98 2.51 1.18; W 1.68 -2.02 1.88"}, "at_the_top": {"neighbours": {"W": {"count": 13, "shortest_Å": 2.56, "mean_Å": 3.1}}, "charge_e": 0.17, "volume_Å³": 17.7, "moment_μB": 0.0, "atoms_near": "W -0.36 2.01 -1.55; W -0.92 -2.20 1.03; W -2.24 -0.91 -1.16; W 1.66 2.01 0.79; W 1.26 -0.40 2.40; W 2.01 0.93 -2.02; W -0.14 -0.68 -2.95; W 3.04 -0.38 0.17; W -3.06 1.64 -0.29; W -0.16 -3.13 -1.65; W -0.81 3.33 0.93"}, "moving_most_across_the_top": "the guest", "at_the_end": {"neighbours": {"W": {"count": 11, "shortest_Å": 2.65, "mean_Å": 2.8}}, "charge_e": -0.09, "volume_Å³": 16.7, "moment_μB": 0.0}, "jump_Å": 2.33, "neighbours_left_behind": 6, "other_atoms_that_moved_over_1_Å": [], "band": [[0.0, 0.0], [0.0, 0.08], [0.3, 0.51], [0.9, 1.41], [1.5, 0.98], [2.0, 0.26], [2.3, -0.19], [2.3, -0.32]], "moved_with_spin": false, "rise_in_the_cell's_pressure_from_start_to_top_GPa": -0.41, "estimated_change_at_a_relaxed_volume_eV": {"barrier": -0.02}}}, {"hop": 2, "cell": 1, "between_sites_of": "W", "barrier_eV": {"r²SCAN": 0.72, "PBEsol": 0.54, "RPBE": 0.64}, "end_over_start_eV": {"r²SCAN": -0.98, "PBEsol": -1.0, "RPBE": -1.02}, "vacancy's_formation_energy_with_no_guest_eV": {"r²SCAN": 2.78, "PBEsol": 2.98, "RPBE": 2.64}, "log10_of_the_hop's_rate_per_s": {"100 °C": {"r²SCAN": 3.2, "PBEsol": 5.6, "RPBE": 4.3, "spread": 2.4}, "400 °C": {"r²SCAN": 7.8, "PBEsol": 9.1, "RPBE": 8.4, "spread": 1.3}}, "in_r²SCAN": {"at_the_start": {"neighbours": {"N": {"count": 2, "shortest_Å": 2.11, "mean_Å": 2.11}, "W": {"count": 11, "shortest_Å": 2.64, "mean_Å": 2.99}}, "charge_e": 0.62, "volume_Å³": 16.3, "moment_μB": 0.0, "atoms_near": "N 0.36 -2.04 -0.41; N 1.01 1.02 -1.55; W -0.58 0.38 2.55; W -0.59 2.33 -1.22; W -1.78 -2.05 0.01; W 0.67 2.47 1.27; W 0.38 -2.22 1.78; W -2.52 0.14 -1.49; W 0.04 0.10 -3.12; W 2.41 -2.03 -0.29; W -2.40 1.85 0.97; W -0.82 -2.17 -2.39; W 2.87 0.34 -1.66"}, "at_the_top": {"neighbours": {"N": {"count": 2, "shortest_Å": 2.11, "mean_Å": 2.34}, "W": {"count": 10, "shortest_Å": 2.55, "mean_Å": 3.09}}, "charge_e": 0.5, "volume_Å³": 17.9, "moment_μB": 0.0, "atoms_near": "N 0.32 0.67 -1.98; W 0.05 2.41 0.83; N -0.50 -2.40 -0.79; W -1.41 0.08 2.20; W -1.26 1.95 -1.64; W -0.41 -2.56 1.33; W 1.59 -2.45 -0.78; W 2.16 -0.03 -2.12; W -2.54 -1.96 -0.22; W -3.18 1.41 0.48; W 0.82 -0.91 3.36"}, "moving_most_across_the_top": "the guest", "at_the_end": {"neighbours": {"W": {"count": 12, "shortest_Å": 2.67, "mean_Å": 2.94}}, "charge_e": 0.12, "volume_Å³": 17.9, "moment_μB": 0.0}, "jump_Å": 2.51, "neighbours_left_behind": 8, "other_atoms_that_moved_over_1_Å": [], "band": [[0.0, 0.0], [0.1, 0.08], [0.3, 0.11], [0.9, 0.64], [1.5, 0.15], [2.0, -0.67], [2.2, -1.07], [2.5, -0.92], [2.5, -0.96], [2.5, -0.99]], "band's_warnings": ["neb_end_point"], "moved_with_spin": false, "rise_in_the_cell's_pressure_from_start_to_top_GPa": -0.79, "estimated_change_at_a_relaxed_volume_eV": {"barrier": -0.04}}}, {"hop": 3, "cell": 2, "between_sites_of": "W", "barrier_eV": {"r²SCAN": 0.39, "PBEsol": 0.3, "RPBE": 0.37}, "end_over_start_eV": {"r²SCAN": 0.25, "PBEsol": 0.26, "RPBE": 0.23}, "vacancy's_formation_energy_with_no_guest_eV": {"r²SCAN": 1.91, "PBEsol": 2.06, "RPBE": 1.84}, "log10_of_the_hop's_rate_per_s": {"100 °C": {"r²SCAN": 7.6, "PBEsol": 8.8, "RPBE": 7.9, "spread": 1.2}, "400 °C": {"r²SCAN": 10.2, "PBEsol": 10.9, "RPBE": 10.4, "spread": 0.7}}, "in_r²SCAN": {"at_the_start": {"neighbours": {"W": {"count": 10, "shortest_Å": 2.7, "mean_Å": 2.86}}, "charge_e": 0.11, "volume_Å³": 18.6, "moment_μB": 0.0, "atoms_near": "W -0.29 -2.26 -1.46; W 1.38 2.11 0.98; W 0.87 -0.62 2.52; W -1.04 0.71 -2.44; W 1.76 1.33 -1.65; W -1.51 -2.15 1.19; W 1.37 -2.52 0.73; W 2.96 -0.22 0.49; W -2.79 -0.87 -0.77; W -0.86 2.78 -0.87; N 2.71 -1.94 -0.65"}, "at_the_top": {"neighbours": {"W": {"count": 16, "shortest_Å": 2.57, "mean_Å": 3.22}}, "charge_e": 0.23, "volume_Å³": 18.9, "moment_μB": 0.0, "atoms_near": "W 1.45 -1.01 1.87; W 1.96 1.75 0.24; W -1.01 -2.62 0.44; W -0.37 2.40 -1.61; W -2.32 -1.28 -1.50; W -0.53 0.34 -3.12; W 0.22 -2.44 -2.09; W -0.37 3.17 0.81; W 2.26 0.93 -2.30; W 1.06 1.68 2.76; W 1.85 -2.90 0.06; N -3.38 0.38 -0.55; W -1.70 1.20 2.76; W -2.73 2.11 0.44; W -3.20 -0.63 1.23; W 3.46 -0.60 -0.24"}, "moving_most_across_the_top": "the guest", "at_the_end": {"neighbours": {"W": {"count": 12, "shortest_Å": 2.62, "mean_Å": 2.92}}, "charge_e": 0.18, "volume_Å³": 17.1, "moment_μB": 0.0}, "jump_Å": 1.98, "neighbours_left_behind": 5, "other_atoms_that_moved_over_1_Å": [], "band": [[0.0, 0.0], [0.4, 0.25], [1.0, 0.46], [1.6, 0.35], [1.9, 0.22], [2.0, 0.2], [2.0, 0.24]], "band's_warnings": ["neb_end_point"], "moved_with_spin": false, "rise_in_the_cell's_pressure_from_start_to_top_GPa": -0.67, "estimated_change_at_a_relaxed_volume_eV": {"barrier": -0.04}}}, {"hop": 4, "cell": 3, "between_sites_of": "W", "barrier_eV": {"r²SCAN": 0.61, "PBEsol": 0.49, "RPBE": 0.56}, "end_over_start_eV": {"r²SCAN": -0.68, "PBEsol": -0.84, "RPBE": -0.68}, "vacancy's_formation_energy_with_no_guest_eV": {"r²SCAN": 2.11, "PBEsol": 2.2, "RPBE": 1.99}, "log10_of_the_hop's_rate_per_s": {"100 °C": {"r²SCAN": 4.6, "PBEsol": 6.2, "RPBE": 5.4, "spread": 1.6}, "400 °C": {"r²SCAN": 8.6, "PBEsol": 9.4, "RPBE": 9.0, "spread": 0.8}}, "in_r²SCAN": {"at_the_start": {"neighbours": {"N": {"count": 1, "shortest_Å": 2.05, "mean_Å": 2.05}, "W": {"count": 9, "shortest_Å": 2.7, "mean_Å": 2.93}}, "charge_e": 0.34, "volume_Å³": 19.2, "moment_μB": 0.0, "atoms_near": "N 1.63 -1.01 0.71; W -1.76 0.27 2.02; W 0.15 -2.39 1.25; W 0.26 -0.20 -2.75; W 1.59 2.13 -0.99; W 2.47 -0.75 -1.25; W 0.78 2.19 1.90; W 2.76 0.63 1.09; W -1.91 -1.39 -2.15; W -2.85 -1.58 0.29"}, "at_the_top": {"neighbours": {"W": {"count": 10, "shortest_Å": 2.64, "mean_Å": 3.01}}, "charge_e": 0.11, "volume_Å³": 20.3, "moment_μB": 0.0, "atoms_near": "W -1.52 0.20 2.14; W 2.37 -0.84 -0.92; W 0.52 -2.34 1.30; W 0.48 -0.35 -2.71; N 2.25 -1.11 1.26; W 1.94 2.08 -0.94; W 1.04 2.17 1.89; W -1.67 -1.55 -2.10; W -2.59 -1.70 0.40; W 3.11 0.73 1.09"}, "moving_most_across_the_top": "the guest", "at_the_end": {"neighbours": {"N": {"count": 1, "shortest_Å": 2.09, "mean_Å": 2.09}, "W": {"count": 12, "shortest_Å": 2.83, "mean_Å": 3.04}}, "charge_e": 0.33, "volume_Å³": 18.9, "moment_μB": 0.0}, "jump_Å": 2.05, "neighbours_left_behind": 5, "other_atoms_that_moved_over_1_Å": [], "band": [[0.0, 0.0], [0.0, 0.0], [0.1, 0.0], [0.3, 0.52], [0.8, 0.27], [1.3, 0.08], [1.9, -0.48], [2.0, -0.59], [2.0, -0.71]], "band's_warnings": ["neb_end_point"], "moved_with_spin": false, "rise_in_the_cell's_pressure_from_start_to_top_GPa": -0.31, "estimated_change_at_a_relaxed_volume_eV": {"barrier": -0.02}}}], "run_times": ["r²SCAN relaxations and elastic bands in our DFT code, for a hop into a vacancy, 3 runs (99 atoms): 30 to 52 s each on one H200.", "searches for lower electronic states, and single points in r²SCAN, PBEsol and RPBE, in our DFT code, 7 runs (99 to 100 atoms): 28 to 94 s each on one H200.", "r²SCAN relaxations and elastic bands in our DFT code, for a hop into a vacancy (99 atoms): 34 s on one H100.", "r²SCAN relaxation of an element's crystal in our DFT code (1 atoms): 9 s on 8 vCPUs (AMD EPYC).", "PBEsol relaxation of an element's crystal in our DFT code (1 atoms): 7 s on 8 vCPUs (AMD EPYC).", "RPBE relaxation of an element's crystal in our DFT code (1 atoms): 8 s on 8 vCPUs (AMD EPYC)."]}